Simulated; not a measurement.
{"formula": "RbNpS2", "space_group": "R-3m", "property": "Bader charges", "method": {"name": "r²SCAN+rVV10, with Bader's analysis of the density", "program": "our DFT code", "known_error": "In our tests on over 100 crystals, our DFT code's and VASP's mean charges of an element differed by 0.01 e in the median, and by about 0.3 e at most, in perchlorates, where our DFT code's match a calculation with all the electrons."}, "notes": ["A Bader charge is not an oxidation state: in a salt it's usually smaller, and in an alloy it also counts how the atoms share the space.", "Our own script averages the atoms' charges, and gives any maximum of the density on a bond between two like atoms of a non-metal or metalloid to those atoms.", "The values leave out spin–orbit coupling.", "The remaining notes are on the crystal's structure and ground state.", "A partly filled 5f shell has several states in r²SCAN, and a calculation can end in one that is up to 0.1 eV per atom above the lowest, with another gap and another ranking of the magnetic orders.", "The ground state's moments on neptunium are the spins alone, without the orbital moments that spin–orbit coupling brings. The real moments on neptunium, and their order, may be quite different, or they may vanish.", "r²SCAN puts the filled 5f levels of neptunium too high and the empty ones too low, so the real gap may be much wider than r²SCAN's.", "The ground state's two gaps alone don't show whether spin–orbit coupling has inverted the bands.", "With spin–orbit coupling a gap in r²SCAN+rVV10 is usually too narrow, unless the bands are inverted, so it needn't be nearer the real one than the gap without.", "r²SCAN+rVV10 can choose the wrong magnetic order, or give one to a crystal that really has none."], "caution": "The crystal's structure or ground state is in some doubt; see the notes after the results.", "structure": {"cell": {"a": 4.167, "c": 22.872}, "sites": [["Rb", "3a", 0, 0, 0], ["Np", "3b", 0, 0, 0.5], ["S", "6c", 0, 0, 0.2327]], "relaxed_in": "r²SCAN+rVV10", "starting_structure": "a calculated one from the Alexandria database"}, "values": {"mean_charges_e": {"Rb": 0.79, "Np": 1.88, "S": -1.34}, "mean_basin_volumes_Å3": {"Rb": 27.8, "Np": 21.4, "S": 32.7}}, "ground_state": {"method": "r²SCAN+rVV10", "program": "our DFT code", "energy_above_hull_meV_per_atom": 0, "magnetic_order": "ferromagnetic", "kind_of_order_is_decided_in_this_method": false}, "notes_on_the_results": {"notes": ["The remaining notes are on the crystal's structure and ground state.", "The magnetic order is undecided, since the lowest states are too close to rank with confidence.", "The gap depends on the order: in r²SCAN+rVV10 and on the same k-points, another state, with opposed spins and no net moment, has a gap that is 0.19 eV wider."]}, "run_times": {"this_property": ["Our DFT code, r²SCAN+rVV10 single point with Bader charges (4 atoms, 324 k-points, spin-polarised): 81 s on 4 vCPUs (AMD EPYC)."]}}